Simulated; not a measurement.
{"property": "formation energy and charge levels of a defect in a 2D semiconductor or insulator", "host": "monolayer GaSe (GaSe type)", "formula": "GaSe", "defect": "Au on a site of Se", "symbol": "Au_Se", "series": ["Atoms on a site of Se, in monolayer GaSe, with what is put in changing", "Monolayers with Au on the site of an anion, with the host changing"], "method": "Plane-wave PAW DFT in our DFT code, on a free-standing monolayer that repeats only in its plane, with no symmetry and no vibrations. r²SCAN+rVV10 made 56 rough relaxations in a cell of 48 sites at one k-point, from different sites, remade bonds, random moves and net spins, and from the lowest neutral shapes among 120 relaxations in a learned potential. The search had no starts from the learned potential PET-MAD. In 3,051 other cases its starts gave a neutral form over 0.1 eV (4% of a typical gap) below the other first starts' in 1.0%, and such a form of another defect in 2.4%. That test covered only neutral states. r²SCAN+rVV10 relaxed the lowest few at each charge in the main cell of 144 sites at Γ, and HSE06, which has no dispersion here, relaxed the lowest few of those, and each charge's shape at the next. r²SCAN+rVV10 also tried HSE06's lowest. rev-vdW-DF2 relaxed only r²SCAN+rVV10's lowest, or failing that HSE06's. Each of these three functionals has its own lattice, which is held. Forces were brought under 0.025 eV/Å. The charges from −2 to +2 were tried. The screened hybrid is a single point on HSE06's structure. It is r²SCAN with a share of exact exchange that follows the sheet's calculated screening, from 13% at short range to 100% at long range. Spin–orbit coupling is only in the values that name it, which are single points with any moment along the normal. Each listed charge's lowest state in the main cell was tested by our DFT code's search for lower electronic states. A charged cell is corrected to a lone defect by our own form of the dielectric-slab correction (after Komsa and others, Phys. Rev. X 4, 031044), with r²SCAN+rVV10's static polarisabilities and the far atoms' potentials. The large cell has 256 sites.", "lab_check_and_known_error": "This kind missed its lab check for levels, sites and ionisation energies, and passed it for the type of doping. The levels were measured by tunnelling in Mo and W dichalcogenides on substrates, while these sheets are free, and are themselves uncertain by 0.1 to 0.35 eV. With spin–orbit shifts added, HSE06's one-electron levels missed 21 measured depths by 0.30 eV on average (14% of the gap, against a mark of 10%), mostly by being shallower, and ordered 87% of clearly different pairs rightly. Its charge transition levels missed 12 by 0.29 eV (15%), the screened hybrid's by 0.27 (14%), and both ordered only 55% rightly. HSE06 had the measured type of doping in 24 of 26 cases, and the site, shape or spin in 10 of 14, some of them measured on thicker crystals, and two hosts' ionisation energies missed by 3% on average. Before doubtful measurements were set aside those were 25 of 29, 10 of 15 and, for three hosts, 6%. No formation energy was checked against a measurement. In r²SCAN+rVV10, and mostly in Mo and W dichalcogenides, a cell about twice as large moved formation energies and levels by 0.02 eV on average (under 1% of the mean energy or gap), though a shallow carrier's can move by 0.2. In that functional VASP repeated 49 formation energies to 0.02 eV on average (0.7% of their mean size), and 99 levels to under 0.01 eV (0.3% of the gap). In 59 cases from across this kind, a search with three times the starts found an HSE06 state that was over 0.1 eV lower (4% of a typical gap) at 10 of 195 charges, by up to 0.85 eV, though at none in a Mo or W dichalcogenide.", "definitions": "A defect counts as named while its guests stay near their sites and no other atom leaves its own by most of a bond. Other defects of the same atoms, such as swaps, weren't searched in full. Charge transition levels are thermodynamic, between the lowest shapes and spins found at each charge, and include the weakly screened energy of charging a sheet in vacuum. Of the band gaps, only the screened hybrid's and G₀W₀'s have that energy too, so a level just beyond another method's edge (a negative depth) can be inside a free sheet's gap. The screened hybrid's depths can be a few tenths of an eV too large, as its gap is mostly wider than G₀W₀'s and lacks spin–orbit coupling. A substrate or a dielectric would narrow the gap, and make donors and acceptors shallower. A carrier spreads over the cell if its mean weight on the outer half of the atoms is over 60% of that on all. A charge that is only such a carrier isn't counted, and a method that doesn't hold a charge has no value for its levels. A defect that is positive at mid-gap acts as a donor, and one that is negative as an acceptor, while a neutral one may still be a deep trap. There two charges are given where a level lies within 0.1 eV, and a neutral defect's spread carrier counts as given up. The screening length is 2π times the in-plane polarisability. One-electron levels are Kohn–Sham eigenvalues above that method's valence band, aligned by the far atoms with no charge correction. They're among the ten bands on either side of the last filled one, less those that spread over the cell. Without spin or spin–orbit coupling each holds two electrons. HSE06's solid reservoirs have r²SCAN+rVV10's cells, which are scaled to its own minimum unless they hold layers, chains or molecules. In a limit that is rich in one of the host's elements, the monolayer sets the other's, and no further compound is considered. A method in which the monolayer is unstable against its elements has no such limits. Heights count from the bent sheet, and nearest atoms are in Å from the defect's middle, with z along the normal. Moments are Hirshfeld's. A small v is a vacancy.", "notes": ["At the charge +2, r²SCAN+rVV10 didn't hold a further hole at the defect, though a run held it with the same atoms as another defect.", "In r²SCAN+rVV10 the level to the charge -2 lies well inside the conduction band, and isn't listed."], "host_values": {"lattice_constants_Å": {"HSE06": [3.776], "r²SCAN+rVV10": [3.751], "rev-vdW-DF2": [3.793]}, "bonds_in_HSE06_Å": {"Ga–Ga": [2.46], "Ga–Se": [2.47]}, "band_gap_eV": {"HSE06": 2.85, "screened hybrid": 3.74, "r²SCAN+rVV10": 2.59, "rev-vdW-DF2": 1.86, "r²SCAN+rVV10 with spin–orbit coupling": 2.57, "G₀W₀ from r²SCAN, on HSE06's structure": 3.68}, "valence_band_from_the_vacuum_eV": {"HSE06": -6.31, "screened hybrid": -6.79, "r²SCAN+rVV10": -6.08, "rev-vdW-DF2": -6.02, "r²SCAN+rVV10 with spin–orbit coupling": -6.06}, "static_screening_length_in_r²SCAN+rVV10_Å": 37.5, "carriers_trapped_by_the_perfect_sheet": {"about": "In the same cells and methods, the sheet with no defect was searched for a pair of holes or of electrons that traps itself, from joined atoms and broken bonds, and in HSE06 for a single carrier, from a few distortions. A positive depth means that they are lower trapped than in the band, and a negative one that the state is metastable. No barrier to trapping was calculated, and none of this was checked against a measurement.", "states": [{"carriers": "two electrons", "structure_in_HSE06": "One Ga lies 0.44 Å inwards and 0.91 Å sideways from a site of Ga, with 2 Ga at 2.42 and 2.65 Å and 2 Se at 2.49 Å. From it, that site's other neighbours are 1 Se at 3.48 Å. One Ga lies 0.45 Å inwards and 0.92 Å sideways from a site of Ga, with 2 Ga at 2.42 and 2.65 Å and 2 Se at 2.48 and 2.50 Å. From it, that site's other neighbours are 1 Se at 3.50 Å. Those two sites are 4.51 Å apart.", "transition": "(0/-2)", "below_the_conduction_band_eV": {"HSE06": -0.55, "screened hybrid": -0.11, "r²SCAN+rVV10": -0.57}}, {"carriers": "a hole", "structure_in_HSE06": "No bond is made or broken. The largest moment is 0.08 μB, on Se.", "transition": "(+1/0)", "above_the_valence_band_eV": {"HSE06": -0.27, "screened hybrid": 0.17}}, {"carriers": "two holes", "structure_in_HSE06": "Of the host's atoms, these have drawn apart: Ga–Ga from 2.46 to 4.26 Å.", "transition": "(+2/0)", "above_the_valence_band_eV": {"HSE06": -0.57, "screened hybrid": -0.21, "r²SCAN+rVV10": -0.91}}]}, "formation_energy_eV_per_formula_unit": {"HSE06": -1.42, "r²SCAN+rVV10": -1.26, "rev-vdW-DF2": -1.06}}, "formation_energy_when_neutral_eV": {"from fcc Au and solid Se (P3_121)": {"HSE06": 3.04, "r²SCAN+rVV10": 3.09, "rev-vdW-DF2": 2.62, "r²SCAN+rVV10 in the large cell": 3.12}, "on the two limits": "They are lower bounds, since a guest's own compounds with the host's elements may form first, which can raise them by several eV.", "Ga-rich, with Au from fcc Au": {"HSE06": 1.62, "r²SCAN+rVV10": 1.84, "rev-vdW-DF2": 1.56}, "Se-rich, with Au from fcc Au": {"HSE06": 3.04, "r²SCAN+rVV10": 3.09, "rev-vdW-DF2": 2.62}}, "charge_with_the_Fermi_level_at_mid_gap": {"HSE06": "+1 or 0", "screened hybrid": "+1 or 0", "r²SCAN+rVV10": "+1 or 0", "rev-vdW-DF2": "+1"}, "charges_stable_within_the_gap": {"HSE06": [1, 0, -1], "screened hybrid": [1, 0, -1]}, "charge_transition_levels": [{"transition": "(+1/0)", "from_the_vacuum_eV": {"HSE06": -4.86, "screened hybrid": -4.98, "r²SCAN+rVV10": -4.85, "rev-vdW-DF2": -4.93, "r²SCAN+rVV10 with spin–orbit coupling": -4.93, "r²SCAN+rVV10 in the large cell": -4.89}, "above_the_valence_band_eV": {"HSE06": 1.45, "screened hybrid": 1.82, "r²SCAN+rVV10": 1.23, "rev-vdW-DF2": 1.09, "r²SCAN+rVV10 with spin–orbit coupling": 1.13, "r²SCAN+rVV10 in the large cell": 1.2}, "below_the_conduction_band_eV": {"HSE06": 1.4, "screened hybrid": 1.92, "r²SCAN+rVV10": 1.36, "rev-vdW-DF2": 0.77, "r²SCAN+rVV10 with spin–orbit coupling": 1.44, "r²SCAN+rVV10 in the large cell": 1.39}}, {"transition": "(0/-1)", "from_the_vacuum_eV": {"HSE06": -4.03, "screened hybrid": -4.06, "r²SCAN+rVV10": -3.98, "rev-vdW-DF2": -4.18, "r²SCAN+rVV10 with spin–orbit coupling": -4.02, "r²SCAN+rVV10 in the large cell": -4.02}, "above_the_valence_band_eV": {"HSE06": 2.28, "screened hybrid": 2.73, "r²SCAN+rVV10": 2.1, "rev-vdW-DF2": 1.84, "r²SCAN+rVV10 with spin–orbit coupling": 2.04, "r²SCAN+rVV10 in the large cell": 2.06}, "below_the_conduction_band_eV": {"HSE06": 0.56, "screened hybrid": 1.01, "r²SCAN+rVV10": 0.49, "rev-vdW-DF2": 0.03, "r²SCAN+rVV10 with spin–orbit coupling": 0.53, "r²SCAN+rVV10 in the large cell": 0.53}}], "agreement_of_the_methods": "HSE06, r²SCAN+rVV10 and rev-vdW-DF2 agree on the sign of the formation energy from the elements, and span 0.47 eV, or 15% of the largest. HSE06, screened hybrid, r²SCAN+rVV10 and rev-vdW-DF2 agree on its charge at mid-gap, though a level lies close to there. From the vacuum, the 4 functionals' (+1/0) levels span 0.13 eV, or 5% of HSE06's gap. From the vacuum, the 4 functionals' (0/-1) levels span 0.20 eV, or 7% of HSE06's gap.", "states": [{"charge": 1, "method": "HSE06", "net_spin_μB": 0, "structure": "One Au lies on a site of Se, with 3 Ga at 2.58 Å.", "Bader_charges_e": ["Au -0.43"], "one_electron_levels_in_the_gap_eV": {"HSE06": ["2.10 (×2): empty, 49% on Ga, 29% on Se, 21% on Au", "2.72: empty, 50% on Ga, 36% on Se, 15% on Au"], "r²SCAN+rVV10 with spin–orbit coupling": ["1.51 (×2): empty", "1.82 (×2): empty", "2.33 (×2): empty"]}, "charge_correction_eV": 0.74, "nearest_atoms": ["Au 0.00 0.00 2.27", "Ga 0.00 -2.30 1.10", "Ga 1.99 1.14 1.10", "Ga -1.99 1.15 1.09", "Se -1.87 3.24 2.35", "Se -3.74 0.00 2.35", "Se 1.87 3.24 2.35", "Se -1.87 -3.24 2.35", "Se 1.88 -3.24 2.35", "Se 3.75 0.00 2.36"], "next_states_found": [{"higher_by_eV": {"HSE06": 0.23}, "net_spin_μB": 0, "structure": "One Au lies 1.83 Å inwards from a site of Se, with 6 Ga at 2.49 (×3) and 2.92 (×3) Å and 1 Se at 3.01 Å."}]}, {"charge": 0, "method": "HSE06", "net_spin_μB": 1, "structure": "One Au lies 0.12 Å inwards and 0.07 Å sideways from a site of Se, with 3 Ga at 2.50 Å.", "largest_moments_μB": ["Au 0.24", "Ga 0.18", "Ga 0.08", "Ga 0.07"], "Bader_charges_e": ["Au -0.57"], "one_electron_levels_in_the_gap_eV": {"HSE06": ["1.46: up, filled, 48% on Ga, 30% on Se, 22% on Au", "2.40: up, empty, 48% on Ga, 31% on Se, 21% on Au", "0.00: down, filled, 61% on Se, 36% on Ga", "2.27: down, empty, 50% on Ga, 29% on Se, 21% on Au", "2.53: down, empty, 49% on Ga, 31% on Se, 20% on Au"], "r²SCAN+rVV10 with spin–orbit coupling": ["1.32: filled", "1.79: empty", "2.02: empty", "2.18: empty", "2.52: empty"]}, "nearest_atoms": ["Au 0.00 0.00 2.27", "Ga 1.99 1.13 1.28", "Ga -0.22 -2.25 1.20", "Ga -2.07 0.92 1.20", "Se -1.91 3.12 2.38", "Se 1.76 -3.22 2.38", "Se 1.90 3.31 2.42"]}, {"charge": -1, "method": "HSE06", "net_spin_μB": 0, "structure": "One Au lies 0.21 Å inwards and 0.15 Å sideways from a site of Se, with 3 Ga at 2.40 and 2.44 (×2) Å. Around a taken site of Se, Ga–Ga has closed from 3.78 to 3.28 Å.", "Bader_charges_e": ["Au -0.68"], "one_electron_levels_in_the_gap_eV": {"HSE06": ["0.08: filled, 65% on Se, 35% on Ga", "0.17: filled, 57% on Se, 37% on Ga, 6% on Au", "1.58: filled, 50% on Ga, 30% on Se, 20% on Au"], "r²SCAN+rVV10 with spin–orbit coupling": ["0.07 (×2): filled", "0.15 (×2): filled", "1.51 (×2): filled", "2.49 (×2): empty"]}, "charge_correction_eV": 0.72, "nearest_atoms": ["Au 0.00 0.00 2.25", "Ga -1.97 1.15 1.50", "Ga 2.14 0.66 1.27", "Ga 0.50 -2.18 1.27", "Se -1.62 -3.19 2.39", "Se 1.96 3.00 2.39"]}], "run_times": ["r²SCAN+rVV10 single point in our DFT code (48 atoms): 17 s on 4 vCPUs (AMD EPYC).", "r²SCAN+rVV10 rough relaxations of the search, up to eight in turn, in our DFT code, 15 runs (48 atoms): 42 to 2,338 s each on 4 vCPUs (AMD EPYC 9755).", "relaxations with a learned potential, and not DFT (48 atoms): 3 s on one shared H100.", "r²SCAN+rVV10 single point in our DFT code, 5 runs (144 atoms): 64 to 268 s each on 16 vCPUs (AMD EPYC, AMD EPYC 9755, Intel Xeon Platinum 8488C).", "r²SCAN+rVV10 relaxation in our DFT code, 10 runs (144 atoms): 169 to 639 s each on 16 vCPUs (AMD EPYC 9755, Intel Xeon 6975P-C).", "HSE06 single point in our DFT code (144 atoms): 14 s on one H200.", "HSE06 relaxation in our DFT code, 8 runs (144 atoms): 14 to 37 s each on one H100.", "HSE06 search for a lower electronic state in our DFT code, 3 runs (144 atoms): 45 to 58 s each on one H100.", "r²SCAN+rVV10 search for a lower electronic state in our DFT code, 3 runs (144 atoms): 414 to 917 s each on 16 vCPUs (AMD EPYC 9755, Intel Xeon 6975P-C).", "screened hybrid single point in our DFT code (144 atoms): 48 s on one H200.", "screened hybrid single point with a search for a lower electronic state in our DFT code, 3 runs (144 atoms): 67 to 154 s each on one H100.", "rev-vdW-DF2 single point in our DFT code (144 atoms): 47 s on 16 vCPUs (AMD EPYC).", "rev-vdW-DF2 relaxation with a search for a lower electronic state in our DFT code, 3 runs (144 atoms): 183 to 394 s each on 16 vCPUs (AMD EPYC 9755).", "r²SCAN+rVV10 spin–orbit single point in our DFT code (144 atoms): 16 s on one H200.", "r²SCAN+rVV10 spin–orbit single point with a search for a lower electronic state in our DFT code, 3 runs (144 atoms): 25 to 53 s each on one H100.", "r²SCAN+rVV10 single point in our DFT code (256 atoms): 174 s on 32 vCPUs (AMD EPYC).", "r²SCAN+rVV10 relaxation in our DFT code, 3 runs (256 atoms): 20 to 44 s each on one H100."]}